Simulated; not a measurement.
{"formula": "MnPd2Pt8", "space_group": "C2/m", "property": "plasma frequency and Fermi velocity", "method": {"name": "r²SCAN", "program": "The DFT code and BoltzTraP2 26.3.1", "known_error": "In our tests on 28 metals, its plasma frequencies missed the measured ones by 13% in the median and were mostly too high, most of all in the magnets Fe and FeSn, at 1.7 and 2.6 times the measured."}, "notes": ["These are the figures of the magnetic order that is given, and can change much with that order.", "The remaining notes are on the crystal's structure and ground state.", "r²SCAN can give a metal moments that are too large, or that the real one lacks, and can choose the wrong order."], "caution": "Some of these results are doubtful; see the notes after them.", "values": {"plasma_frequency_eV": null, "rms_fermi_velocity_1e5_m_per_s": null, "resistivity_times_mean_free_path_1e-16_ohm_m2": null}, "structure": {"cell": {"a": 14.175, "b": 3.904, "c": 6.22, "beta": 105.2}, "sites": [["Mn", "2a", 0, 0, 0], ["Pd", "4i", 0.2762, 0, 0.3675], ["Pt", "4i", 0.0901, 0, 0.4417], ["Pt", "4i", 0.1807, 0, 0.9123], ["Pt", "4i", 0.3664, 0, 0.8244], ["Pt", "4i", 0.4548, 0, 0.2727]], "relaxed_in": "r²SCAN", "starting_structure": "a calculated one from the Alexandria database"}, "ground_state": {"method": "r²SCAN", "program": "dft", "energy_above_hull_meV_per_atom": 9, "magnetic_order": "antiferromagnetic"}, "notes_on_the_results": {"notes": ["The sums over the Fermi surface are at 300 K, without spin–orbit coupling. The plasma frequency is Drude's, unscreened. All electrons are taken to have one mean free path λ, which isn't calculated. Correlations that make electrons heavier are left out. The figures below failed a check, so they are only a guide, and aren't given as values.", "The plasma frequency is 3.29 eV along b, 3.26 at 14° from [101] and 2.85 at 24° from c, with a root mean square of 3.14. The root-mean-square velocity is 2.17 × 10⁵ m/s. On their own k-mesh, these sums have 1.21 states per eV and atom at the Fermi level.", "The resistivity times λ is 11.4 × 10⁻¹⁶ Ω m² along b, 12.7 at 14° from [101] and 14.8 at 25° from c, with a harmonic mean of 12.8.", "These figures aren't quite converged: between the two densest k-meshes that were used, the lowest, the middle and the highest plasma frequency differ by 0.12, 0.14 and 0.09 eV, and their root mean square by 4%.", "These figures fail our check of the slopes at some points, where the interpolated ones are about 6% too shallow."]}, "run_times": {"this_property": ["r²SCAN single point with band energies, 77 runs (22 atoms, 300 k-points, spin-polarised): from 88 s (bands at 69 k-points) to 4.3 min (bands at 246 k-points) on 16 vCPUs (AMD EPYC), summing to 3.4 h.", "BoltzTraP2, band interpolation and Boltzmann transport, 4 runs (22 atoms): from 6 s (32 bands, 69 irreducible k-points) to 18 s (36 bands, 1,326 irreducible k-points) on 4 vCPUs (AMD EPYC), summing to 41 s.", "BoltzTraP2, band interpolation and Boltzmann transport, 2 runs (22 atoms, 36 bands): 42 s (3,692 irreducible k-points) and 4.9 min (10,512 irreducible k-points) on 32 vCPUs.", "Together these used 57 vCPU-hours."]}}